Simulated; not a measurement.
{"formula": "ZrPdAl5", "space_group": "P4/mmm", "property": "optical response and colour of a metal", "method": {"name": "r²SCAN", "program": "dft", "known_error": "In our tests on 21 metals, its reflectance near 633 nm missed the measured one by 4 percentage points in the median, but by 19 to 28 in copper, TiN and AuAl₂, and in an earlier test by 38 in VN."}, "notes": ["The spectrum is that of independent particles, without local fields or spin–orbit coupling. The free electrons' damping isn't calculated, but taken as 0.1 eV. The transitions between bands are smeared by 0.1 eV, and their lifetimes, which would smooth peaks and dips, are left out.", "A reflectance is a flat surface's at normal incidence, and the colour is that of its mirror reflection in daylight. They and ε are means over polarisations. The film is free-standing and has that mean ε, and the sunlight is AM1.5G. The sphere is far smaller than the wavelength, and a value for a range is a mean over photon energy. The dip is the lowest clear local minimum from 390 to 750 nm, and its place is only rough.", "The lowest plasmon is taken as the first energy at which ε₁ rises through zero with an ε₂ under 2, or under 5 if that zero is sharp. The strongest peak of energy loss can lie far higher. Over 8 eV ε₁ often grazes zero, so the plasmon can be many eV wide, and another zero could have counted. Its energy hasn't been tested against measurement."], "values": {"unscreened_plasma_energy_of_free_electrons_eV": 4.9, "least_unscreened_plasma_energy_over_polarisations_eV": 3.25, "polarisation_of_plasmon_and_onset": "across c", "lowest_plasmon_eV": 16.34, "interband_onset_eV": null, "reflectance_percent": {"450 nm": 48, "550 nm": 50, "633 nm": 52, "650 nm": 52}, "permittivity_at_633_nm": {"ε1": 2.7, "ε2": 20}, "dip_in_reflectance": {"wavelength_nm": 460, "reflectance_percent": 48}, "interband_ε2": {"0.5 eV": 46, "0.75 eV": 27, "1 eV": 18, "1.25 eV": 18, "1.5 eV": 16, "2 eV": 19, "3 eV": 16, "5 eV": 11}, "colour_CIELAB": {"L*": 76, "a*": 0, "b*": 2, "C*": 2}, "sunlight_absorbed_by_an_opaque_piece_percent": 43, "daylight_through_a_10_nm_film_percent": 24, "width_of_hyperbolic_range_eV": 0.0, "absorption_of_a_small_sphere_in_water_um2_per_um3": {"400 to 700 nm": 14, "700 to 1350 nm": 6.3}, "mean_interband_ε2_from_800_to_2500_nm": 23}, "structure": {"cell": {"a": 4.22, "c": 6.731}, "sites": [["Zr", "1a", 0, 0, 0], ["Pd", "1b", 0, 0, 0.5], ["Al", "1c", 0.5, 0.5, 0], ["Al", "4i", 0, 0.5, 0.2923]], "relaxed_in": "r²SCAN", "starting_structure": "a calculated one from the Alexandria database"}, "ground_state": {"method": "r²SCAN", "program": "dft", "energy_above_hull_meV_per_atom": 39, "magnetic_order": "none"}, "notes_on_the_results": {"notes": ["The free electrons' plasma energy is 4.90 eV (5.5 across c and 3.3 along c). The plasmon is given for light polarised across c, where the crystal conducts best. That polarisation's ε₁ first rises through zero at 1.96 eV, but with an ε₂ of 16 that is too damped to count as a plasmon. The lowest zero that is sharp, or has little loss, is the plasmon at 16.34 eV.", "For light polarised across c, the ε₂ of the transitions between bands is already over 1 at 0.3 eV, the lowest energy that is looked at, so no onset is given. A clear window, in which it stays under 1 just above the plasmon, is looked for only where the plasmon lies under 5 eV.", "At 633 nm, depending on the polarisation, it reflects 51% across c and 54% along c, a contrast of 3 points.", "The absorption of a small sphere of it in water has no strong, clear peak between 0.5 and 5 eV, but rises to 44 μm² per μm³ by 5 eV. The sphere's plasmon needs ε₁ near −3.5 and a small ε₂.", "From 0.92 eV to 1.95 eV, ε₁ is negative for one polarisation and positive for another, and that is the widest of several such stretches. But to count as hyperbolic it has to be larger in size than ε₂ in both, and no such range is 0.05 eV wide. Within that stretch it comes nearest at 1.23 eV, where ε is −9.6 + 18i across c and 10 + 20i along c."]}, "run_times": {"this_property": ["r²SCAN single point with independent-particle optics (7 atoms, 500 k-points, 70 bands, k·p interpolation between the k-points): 41 s on 4 vCPUs (AMD EPYC)."]}}